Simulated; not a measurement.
{"formula": "Sr2NH", "space_group": "R-3m", "property": "refractive index and optical absorption", "method": {"name": "r²SCAN by independent particles, moved to HSE06's gap, without excitons, local fields, phonons or spin–orbit coupling", "program": "dft", "known_error": "In our tests on 54 crystals with direct gaps over 1.2 eV, it missed the refractive index measured below the gap by 3% on average, while Abbe numbers were about a quarter too high, and absorption near the edge was often only half the measured."}, "notes": ["The onsets share the error of HSE06's gap. In our tests on 150 semiconductors to which it gave 1 to 4 eV, HSE06 missed the measured gap by 0.3 eV on average, and was up to about 1 eV too narrow in ionic ones.", "Coordinates of k are in the reciprocal axes of the conventional cell.", "The remaining notes are on the crystal's structure and ground state.", "The gap in r²SCAN is typically 20 to 30% too narrow, by our tests."], "values": {"refractive_index_at_long_wavelengths": 2.2, "electronic_permittivity": 4.83, "refractive_index_at_589_nm": 2.38, "refractive_index_at_589_nm_by_polarisation": {"across c": 2.35, "along c": 2.44}, "birefringence_at_long_wavelengths": 0.054, "birefringence_at_589_nm": 0.091, "abbe_number": null, "onset_of_direct_absorption_at_1_per_μm_eV": 2.81, "onset_above_band_gap_eV": 0.09, "onset_of_direct_absorption_at_10_per_μm_eV": 3.16, "direct_absorption_at_589_nm_per_μm": 0, "efficiency_of_an_ideal_solar_cell_0.5_μm_thick_by_direct_absorption_percent": 6.8}, "structure": {"cell": {"a": 3.806, "c": 18.932}, "sites": [["Sr", "6c", 0, 0, 0.2615], ["N", "3a", 0, 0, 0], ["H", "3b", 0, 0, 0.5]], "relaxed_in": "r²SCAN", "starting_structure": "a calculated one from the Materials Project"}, "ground_state": {"method": "r²SCAN", "program": "dft", "energy_above_hull_meV_per_atom": 0, "magnetic_order": "none"}, "notes_on_the_results": {"notes": ["Every transition is moved up by 0.60 eV, which makes the least direct gap 2.72 eV, as in HSE06. That is also its band gap.", "The transition across r²SCAN's least direct gap, at the zone-boundary point k = (0.5, 0, 0.5), is weak: its Kane energy 2|p|²/m is 0.04 eV, as a mean over polarisations (0.06 across c and 0.00 along c). The first transition at that point whose mean Kane energy is 1 eV or more lies 0.84 eV higher.", "Some polarisation reaches 1 per μm at 2.80 eV, and at 2.89 eV all of them do, a spread of 0.09 eV. By axis, it is first reached at 2.80 eV across c and 2.89 eV along c.", "Up to 10 eV, the mean ε₂, smoothed, has peaks of 7.8 at 3.9 eV, 5.2 at 6.4 eV and 3.4 at 8.0 eV.", "The mean index rises by 0.1876 from 656 to 486 nm, for an Abbe number of 7.3, which doesn't count, since the crystal absorbs at or near those wavelengths.", "Sunlight (AM1.5G) offers 3.8 mA/cm² above the band gap of 2.72 eV, of which a film 500 nm thick on a mirror, with no reflection at its front, absorbs 3.1. With only the radiative loss of a perfect absorber with that gap, a film's efficiency would be 6.8%."]}, "run_times": {"this_property": ["HSE06 single point with band energies (4 atoms, 108 k-points, bands at 3 k-points): 8 s on 16 vCPUs (Intel Xeon).", "r²SCAN single point with independent-particle optics, 2 runs (4 atoms, 242 k-points): 4 s (1 k-point for the optics, 18 empty bands) and 47 s (27 empty bands) on 4 vCPUs (AMD EPYC).", "Together these used 5.5 vCPU-minutes."]}}